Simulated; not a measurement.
{"formula": "TlRhF4", "space_group": "C2/c", "property": "band gap under pressure", "method": {"name": "r²SCAN, from cells of slightly less and more volume with the shape and atoms relaxed, at 0 K", "program": "dft", "known_error": "In our tests of r²SCAN on nine mostly stiff crystals without moments, the gap's dE/d ln V was on average 1.0 eV from the measured one and its dE/dP 7 meV per GPa, though a soft crystal's error per GPa can be many times that."}, "notes": ["The slopes leave out spin–orbit coupling, which can change them.", "The remaining notes are on the crystal's structure and ground state.", "In our tests on compounds of Rh, Ir, Pd, Pt or Au with oxygen or a halogen, the gap in r²SCAN was typically 30 to 50% narrower than HSE06's, which may itself be too wide."], "structure": {"cell": {"a": 14.154, "b": 5.191, "c": 5.206, "beta": 111.45}, "sites": [["Tl", "4e", 0, 0.2325, 0.25], ["Rh", "4c", 0.25, 0.25, 0], ["F", "8f", 0.1062, 0.3468, 0.8919], ["F", "8f", 0.2095, 0.0772, 0.6339]], "relaxed_in": "r²SCAN", "starting_structure": "a calculated one from the Open Quantum Materials Database"}, "values": {"gap_slope_with_pressure_meV_per_GPa": 26.5, "gap_slope_with_log_volume_eV": -1.29, "least_direct_gap_slope_with_log_volume_eV": -2.33, "hydrostatic_bulk_modulus_GPa": 48.9}, "ground_state": {"method": "r²SCAN", "program": "dft", "energy_above_hull_meV_per_atom": 0, "band_gap_eV": 1.16, "band_gap_with_spin_orbit_eV": 1.14, "magnetic_order": "none"}, "notes_on_the_results": {"notes": ["With 2% less and more volume (steps of 0.02 in ln V), and the shape and atoms relaxed, the pressure changes by +1.03 and −0.93 GPa, which is a bulk modulus of 48.9 GPa. Each 1% of volume changes a by 0.28%, b by 0.28% and c by 0.39%, and the angles too.", "The r²SCAN gap changes by +25 meV when squeezed and by −27 meV when stretched, so dE/d ln V is −1.29 eV and dE/dP is 26.5 meV per GPa.", "The least direct gap changes by +45 meV when squeezed and by −49 meV when stretched, so its dE/d ln V is −2.33 eV and its dE/dP is 47.7 meV per GPa."]}, "run_times": {"this_property": ["r²SCAN relaxation in a fixed cell, 9 runs (12 atoms, 200 k-points): from 5 s (2 steps) to 21 s (4 steps) on 16 vCPUs, summing to 83 s.", "r²SCAN single point with band energies, 3 runs (12 atoms, 60 k-points, bands at 66 k-points): 14 to 16 s each on 4 vCPUs (Intel Xeon), summing to 46 s.", "Together these used 25 vCPU-minutes."]}}